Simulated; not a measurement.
{"property": "capture of carriers at a defect's level", "host": "4H-SiC", "formula": "SiC", "space_group": "P6_3mc", "defect": "As on a site of Si next to vanadium (V, which isn't a vacancy) on a site of Si", "symbol": "As_Si–V_Si", "level": "(+1/0)", "lies_on": "the hexagonal site of Si and the quasi-cubic site of Si", "series": ["Capture at the levels of As_Si–V_Si in 4H-SiC", "Capture at the (+1/0) level of As_Si in 4H-SiC, alone and with a neighbouring defect", "Capture at the (+1/0) level of V_Si in 4H-SiC, alone and with a neighbouring defect"], "method": "Every value is calculated by DFT, and not measured, in our plane-wave PAW DFT code. Each is under its method's name: the screened hybrid HSE06; DD-r²SCAN, which is r²SCAN with a share of 1/ε∞ = 0.151 of unscreened exact exchange; the middle-range hybrid HISS; or plain r²SCAN, whose gap is too narrow. The cell has 160 sites, on r²SCAN's lattice, with a shifted 2×2×2 k-mesh and smooth cutoffs centred on 390 eV (HSE06, DD-r²SCAN, HISS and r²SCAN). Each charge's start came from a search of many sites, shapes and spins in r²SCAN and HSE06, on an earlier build. HSE06 relaxed those starts. To find two states that a downhill path joins, one charge's structure is then given the other charge and relaxed. Each method relaxed both states at those spins, and followed each along the line through the minima, with closed shells kept unpolarised. Lower electronic states were searched for at both minima's structures, and not at the other points. The points take a looser SCF tolerance than the default, which moved a test's energy by under 0.2 meV. Where the carrier leaves its orbital on the defect, the difference of the two curves is extended as a straight line. Levels have Kumagai and Oba's correction (Phys. Rev. B 89, 195205), and count from that method's own band edges. The ions beyond the cell are added, as a second vibration that a point charge displaces, to the relaxation energies, Huang–Rhys factors, light, barriers and cross-sections. Cross-sections follow Alkauskas, Yan and Van de Walle (Phys. Rev. B 90, 075202), on each method's anharmonic curves. All take HSE06's electron–phonon coupling with the bands within 26 meV of the edge, uncorrected for the cell's charge, and a point charge's Sommerfeld factor at HSE06's harmonic mean mass. That analysis is by our own code. There is no spin–orbit coupling, dispersion term, vibrational entropy or narrowing of the gap by vibrations.", "lab_check": {"result": "This kind missed most of the marks that were set before it was compared with measurements. Only its levels passed. The figures are HSE06's, mostly for Si, Ge and GaN, and no gate oxide or silicon nitride was checked.", "levels": "Passed in HSE06 and DD-r²SCAN, and missed in the other two. 55 of 57 were found, and missed by 0.13 eV on average (10% of the gap), and by up to 0.67. DD-r²SCAN's missed by 0.13, HISS's by 0.18 and r²SCAN's by 0.28. Differences within a host missed by 0.14 eV, which is 90% of their mean size, though those over 0.2 eV had the right sign in 93% of pairs. The only three in oxides (Ga₂O₃ and ZnO) were all about 0.4 eV too shallow (34 to 71% of their depth). HSE06's gaps of GaN and AlN are 8% too narrow, and the other hybrids' 5 to 16% too wide. Oxides' gaps may be further off.", "relaxation_energies": "Missed. 20 were too large by 0.17 eV on average (53% of the measured mean), as an offset and not a factor, and the other hybrids' were larger still. In GaN about 0.07 eV of that comes from how the measured ones are defined. Changes within a host were good to 28%, and those over 0.1 eV had the right sign in 96% of pairs. Ten phonon energies were 37% too low, largely as they leave out the ions beyond the cell.", "light": "Missed. All 16 energies were too low, by 0.45 eV on average (17%; DD-r²SCAN's missed by 12% and HISS's by 11%) and by up to 1.3 in ZnO, though changes over 0.2 eV within a host all had the right sign. Ten widths in GaN were within 11% on average, but their order was unreliable.", "cross_sections": "Missed badly. 30 of 44 got a value. The 16 that release under three times their relaxation energy were off by a median factor of 10, and by up to 10⁵. The other 14 were off by a median factor of about 6,000, and by up to 10¹⁰ or more, nearly all too low, as were all 7 at attractive centres.", "barriers": "Missed. The cross-sections' own had a value for only 11, which missed by 0.02 eV on average, or as much as their size. Of the 16 classical barriers on the curves, 8 were under 0.1 eV, and the rest were 0.12 to 2.3 eV. So a high barrier or a small cross-section here doesn't show that the real capture is slow."}, "known_error": "A random sample, of 69 levels of 25 defects, was repeated in HSE06 in a cell about twice as large, at one k-point. In gaps over 2 eV the levels moved by 0.3% of the gap on average, the relaxation energies by 1.5% of their mean and the barriers by 5% of theirs. In narrower gaps those were 1.3%, 7% and 27%, the last mostly in a few cases. Cross-sections typically moved under twofold, but at worst by over 10⁵ (in Ge). By the later, fuller set of those repeats, about one in nine distances between the minima, and one in seven Huang–Rhys factors, moved by 10% or more. Searching 26 crossings in all coordinates changed their barriers by about 20% of their mean, and lowered 5 by over 0.1 eV. In a small cell, VASP's HSE06 repeated 172 sums of the two relaxation energies to 0.3% of their mean in the wider gaps, and to 0.5% in the narrower. In one more it ended in another electronic state, and was 55% higher. A barrier that rests on an extended curve is rough. Searching 61 defects again, with three times the random moves, found a lower state at 7 of their 183 stable charges (4%).", "definitions": "Q is the mass-weighted distance along the straight line from the higher charge's minimum (x = 0) to the lower's (x = 1). A charge's relaxation energy is its energy at the other's structure above its own minimum. Its phonon energy is from the cell's curvature along Q about that minimum, and its Huang–Rhys factor counts the phonons in its relaxation. A barrier on the curves is the least classical energy at which the two states meet, with the carrier at its band's edge. Tunnelling or a crossing off the line can make a real activation energy far lower, and a repulsive centre's field adds to it. Marcus's is (released − λ)²/4λ, for the mean relaxation energy λ, where the two are within twofold. A capture is inverted if it releases more than the final charge's relaxation energy. Light's energies are vertical ones, between the level and that band's edge. They're given where they lie in the gap and both charges keep the carrier on the defect, and don't show that it glows. A width is at half height, for a Gaussian. It takes one vibration along the line for all those in the cell, and so is narrower than they would give wherever soft and stiff ones both take part. A cross-section is for direct capture by many phonons alone, into one final structure, and is the coefficient over √(3kT/m), with the density-of-states mass. It leaves out capture through excited or hydrogen-like states, other vibrations, Auger capture and light, so a real one can be far larger. The carrier is taken to be in its band, though many oxides trap holes by themselves. A host's atom between the sites, with an empty site beside it, has sometimes just swung aside by about 1 Å, with its bonds whole. A small v is a vacancy.", "band_gap_eV": {"HSE06": 3.14, "DD-r²SCAN": 3.5, "HISS": 3.68, "r²SCAN": 2.61}, "level_above_valence_band_eV": {"HSE06": 1.53, "DD-r²SCAN": 1.61, "HISS": 1.54, "r²SCAN": 1.33}, "distance_between_the_minima_u½Å": {"HSE06": 0.65, "DD-r²SCAN": 0.65, "HISS": 0.67, "r²SCAN": 0.62}, "longest_move_of_an_atom_Å": {"HSE06": 0.07, "DD-r²SCAN": 0.07, "HISS": 0.07, "r²SCAN": 0.06}, "part_of_each_relaxation_energy_from_ions_beyond_the_cell_eV": 0.09, "states": [{"charge": 1, "net_spin_μB": 1, "structure_in_HSE06": "One As lies on a 4-fold site of Si, with 4 C at 1.91 to 1.93 Å. One V lies on a 4-fold site of Si, with 4 C at 1.94 to 2.01 Å. Those two atoms are 3.17 Å apart.", "relaxation_energy_eV": {"HSE06": 0.38, "DD-r²SCAN": 0.38, "HISS": 0.42, "r²SCAN": 0.33}, "phonon_energy_meV": {"HSE06": 76, "DD-r²SCAN": 77, "HISS": 80, "r²SCAN": 73}, "Huang_Rhys_factor": {"HSE06": 4.5, "DD-r²SCAN": 4.5, "HISS": 4.9, "r²SCAN": 4.0}}, {"charge": 0, "net_spin_μB": 2, "structure_in_HSE06": "One As lies on a 4-fold site of Si, with 4 C at 1.89 to 1.94 Å. One V lies on a 4-fold site of Si, with 4 C at 2.01 to 2.07 Å. Those two atoms are 3.17 Å apart.", "relaxation_energy_eV": {"HSE06": 0.37, "DD-r²SCAN": 0.38, "HISS": 0.43, "r²SCAN": 0.32}, "phonon_energy_meV": {"HSE06": 75, "DD-r²SCAN": 75, "HISS": 78, "r²SCAN": 72}, "Huang_Rhys_factor": {"HSE06": 4.6, "DD-r²SCAN": 4.5, "HISS": 5.1, "r²SCAN": 4.0}}], "electron_capture": {"reaction": "As_Si–V_Si(+1) + e⁻ → As_Si–V_Si(0)", "centre": "attractive", "energy_released_eV": {"HSE06": 1.61, "DD-r²SCAN": 1.9, "HISS": 2.14, "r²SCAN": 1.28}, "Marcus's_barrier_eV": {"HSE06": 1.02, "DD-r²SCAN": 1.53, "HISS": 1.71, "r²SCAN": 0.7}, "emitted_light_eV": {"HSE06": 1.24, "DD-r²SCAN": 1.52, "HISS": 1.71, "r²SCAN": 0.95}, "its_width_at_0_K_eV": {"HSE06": 0.42, "DD-r²SCAN": 0.42, "HISS": 0.46, "r²SCAN": 0.39}, "absorbed_light_that_frees_the_carrier_eV": {"HSE06": 1.99, "DD-r²SCAN": 2.27, "HISS": 2.56, "r²SCAN": 1.6}, "doubts_on_the_cross_section": "In HSE06 the capture releases over three times its relaxation energy, where one vibration gives far too little, and other routes usually take over. An attractive centre often captures much faster through its hydrogen-like states.", "direct_multiphonon_cross_section_at_300_K_cm²": {"HSE06": 5.9e-20, "DD-r²SCAN": 6.2e-22, "HISS": 1.3e-22, "r²SCAN": 1.5e-18}, "its_range_among_the_hybrids_in_decades": 2.7, "in_HSE06": {"coupling_eV_per_u½Å": 0.027, "coupling_taken_at": "As_Si–V_Si(0)", "Sommerfeld_factor_at_300_K": 9.5, "coefficient_at_300_K_cm³_per_s": 1.2e-12, "cross_section_cm²": {"150 K": 8.3e-20, "450 K": 8.3e-20}, "its_activation_energy_near_300_K_eV": 0.01}}, "hole_capture": {"reaction": "As_Si–V_Si(0) + h⁺ → As_Si–V_Si(+1)", "centre": "neutral", "energy_released_eV": {"HSE06": 1.53, "DD-r²SCAN": 1.61, "HISS": 1.54, "r²SCAN": 1.33}, "barrier_rests_on_an_extended_curve_in": "HSE06, DD-r²SCAN and HISS", "Marcus's_barrier_eV": {"HSE06": 0.89, "DD-r²SCAN": 1.01, "HISS": 0.73, "r²SCAN": 0.78}, "emitted_light_eV": {"HSE06": 1.15, "DD-r²SCAN": 1.23, "HISS": 1.12, "r²SCAN": 1.0}, "its_width_at_0_K_eV": {"HSE06": 0.42, "DD-r²SCAN": 0.42, "HISS": 0.45, "r²SCAN": 0.39}, "absorbed_light_that_frees_the_carrier_eV": {"HSE06": 1.9, "DD-r²SCAN": 1.98, "HISS": 1.97, "r²SCAN": 1.65}, "doubts_on_the_cross_section": "In HSE06 the capture releases over three times its relaxation energy, where one vibration gives far too little, and other routes usually take over.", "direct_multiphonon_cross_section_at_300_K_cm²": {"HSE06": 6.1e-21, "DD-r²SCAN": 2.1e-21, "HISS": 2.3e-20, "r²SCAN": 2.8e-20}, "its_range_among_the_hybrids_in_decades": 1.0, "in_HSE06": {"coupling_eV_per_u½Å": 0.01, "coupling_taken_at": "As_Si–V_Si(+1)", "Sommerfeld_factor_at_300_K": 1.0, "coefficient_at_300_K_cm³_per_s": 5.6e-14, "cross_section_cm²": {"150 K": 5.9e-21, "450 K": 1.1e-20}, "its_activation_energy_near_300_K_eV": 0.02}}, "agreement_between_methods": {"the_level_lies": {"in the gap's lower half": "HSE06, DD-r²SCAN and HISS", "in the gap's upper half": "r²SCAN"}, "the_lower_barrier_on_the_curves_is": {"the hole's": "HSE06, DD-r²SCAN and HISS", "neither, within 0.05 eV or both too high": "r²SCAN"}, "the_electron's_capture_is": {"inverted": "HSE06, DD-r²SCAN, HISS and r²SCAN"}, "the_hole's_capture_is": {"inverted": "HSE06, DD-r²SCAN, HISS and r²SCAN"}, "range_of_λ_among_the_hybrids_as_percent_of_its_mean": 13}, "atoms_in_HSE06": {"orbital_that_takes_the_carrier": "By Löwdin's projections at x = 0.5 and one k-point, which can make like atoms differ, it has 84% on V1 (mostly d), and 1% on the half of the atoms that is furthest from the defect.", "bonds_and_near_distances_that_change_most_Å_from_+1_to_0": ["C5–V1 1.940 → 2.010", "C6–V1 1.945 → 2.010", "C1–V1 2.012 → 2.070", "C7–V1 1.962 → 2.009", "Si1–C5 1.891 → 1.850", "Si2–C6 1.887 → 1.850"], "columns": "atom | place at x = 0, in Å from the defect's middle | move to x = 1, in Å | moments at x = 0 and 1, in μB | Bader charges likewise", "nearest_atoms": ["As1 | 0.77 0.44 1.32 | -0.02 -0.01 0.00 | 0.01 0.02 | 1.44 1.44", "C1 | -0.80 -0.46 0.70 | -0.01 -0.01 0.05 | 0.00 0.02 | -2.10 -2.18", "C2 | 2.33 -0.47 0.67 | 0.00 0.00 0.00 | 0.00 0.00 | -2.37 -2.37", "C3 | 0.76 2.25 0.67 | 0.00 0.00 0.00 | 0.00 0.00 | -2.37 -2.37", "C4 | 0.77 0.44 3.25 | 0.00 0.00 0.00 | 0.00 0.00 | -2.37 -2.38", "C5 | -0.79 1.42 -1.86 | 0.01 0.05 -0.03 | -0.01 0.01 | -2.56 -2.69", "C6 | 0.83 -1.40 -1.86 | 0.06 -0.01 -0.03 | -0.01 0.01 | -2.56 -2.69", "C7 | -2.39 -1.39 -1.88 | -0.06 -0.03 -0.01 | 0.00 0.01 | -2.56 -2.69", "Si1 | -0.78 1.34 -3.75 | 0.00 0.01 0.01 | 0.00 0.01 | 2.86 2.86", "Si2 | 0.78 -1.35 -3.75 | 0.01 0.00 0.01 | 0.00 0.01 | 2.86 2.86"]}, "curves_in_HSE06": {"columns": "x | Q in u½Å | the cell's energy in eV above its own minimum, of As_Si–V_Si(+1) | of As_Si–V_Si(0). Brackets mark a point that the curve leaves out, as one charge's electrons are changing their state there or before it, and a dash one that wasn't obtained.", "points": ["-2.84 | -1.85 | 2.609 | 4.331", "-2.11 | -1.37 | 1.409 | 2.827", "-1.40 | -0.91 | 0.608 | 1.675", "-0.69 | -0.45 | 0.145 | 0.824", "0.00 | 0.00 | 0.000 | 0.286", "0.25 | 0.16 | 0.018 | 0.160", "0.50 | 0.33 | 0.073 | 0.071", "0.75 | 0.49 | 0.163 | 0.018", "1.00 | 0.65 | 0.287 | 0.000", "1.70 | 1.11 | 0.811 | 0.138", "2.47 | 1.61 | (1.618) | 0.596", "3.26 | 2.12 | – | 1.395", "4.11 | 2.67 | – | 2.593"]}, "host_crystal": {"primitive_cell_Å": ["3.0779 0.0000 0.0000", "-1.5390 2.6655 0.0000", "0.0000 0.0000 10.0772"], "supercell_matrix": [[0, 4, 0], [2, -1, -1], [-5, -2, 0]], "nearest_image_Å": 12.3, "means_over_directions_in_r²SCAN": {"optical_permittivity": 6.64, "static_permittivity": 10.0, "mean_longitudinal_optical_phonon_meV": 121}, "masses_of_one_band_and_valley_in_HSE06": {"electron": {"density_of_states": 0.35, "harmonic_mean": 0.34}, "hole": {"density_of_states": 1.6, "harmonic_mean": 0.68}}}, "run_times": ["HSE06 relaxation and search for lower electronic states in our DFT code, 3 runs (160 atoms): 29 to 42 s each on one H100.", "HSE06 in our DFT code: both charges' relaxations, the points of both curves, and the searches for lower electronic states (160 atoms): 271 s on one H100.", "HSE06 relaxation of the perfect supercell, and band edges in the primitive cell, in our DFT code (160 atoms): 12 s on one H200.", "HSE06 electron–phonon couplings with the band edges in our DFT code (160 atoms): 159 s on one H100.", "DD-r²SCAN in our DFT code: both charges' relaxations, the points of both curves, and the searches for lower electronic states (160 atoms): 384 s on one H100.", "DD-r²SCAN relaxation of the perfect supercell, and band edges in the primitive cell, in our DFT code (160 atoms): 15 s on one H100.", "HISS in our DFT code: both charges' relaxations, the points of both curves, and the searches for lower electronic states (160 atoms): 356 s on one H100.", "HISS relaxation of the perfect supercell, and band edges in the primitive cell, in our DFT code (160 atoms): 33 s on one H200.", "r²SCAN in our DFT code: both charges' relaxations, the points of both curves, and the searches for lower electronic states (160 atoms): 1,599 s on 32 vCPUs (AMD EPYC 9755).", "r²SCAN relaxation of the perfect supercell, and band edges in the primitive cell, in our DFT code (160 atoms): 17 s on 32 vCPUs (AMD EPYC)."]}